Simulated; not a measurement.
{"formula": "Cs2RbLaCl6", "space_group": "C2/m", "property": "relaxed structure and formation energy", "method": {"name": "r²SCAN+rVV10", "program": "dft"}, "notes": ["A learned potential took the relaxation's first steps, and DFT finished it. No distortion of lower symmetry was looked for, except any that an order of spins or orbitals brings, so the crystal may be unstable against one.", "The hull is built from a list of measured and predicted phases of these elements, in the same method. Most of those were relaxed by a learned potential and then loosely by DFT, which in a few left the potential's cell as it was.", "A label such as Cl1 counts that element's sites, in the structure's order.", "The formation energy is relative to bcc Cs, bcc Rb, double hcp La and Cl₂ molecules.", "The gap of a halide in r²SCAN+rVV10 is typically 25 to 35% too narrow, by our tests."], "values": {"formation_energy_eV_per_atom": -2.533, "energy_above_hull_meV_per_atom": 45, "cohesive_energy_eV_per_atom": 3.98, "band_gap_eV": 5.44, "gap_is_direct": true, "least_direct_gap_eV": 5.44, "density_g_per_cm3": 3.11, "volume_Å3_per_atom": 37.49, "magnetic_order": "none", "dimensions_of_bonding": 3, "is_polar": false, "nearest_neighbours_Å": {"La–Cl": 2.78, "Rb–Cl": 3.16, "Cs–Cl": 3.46}, "neighbours": {"Cs": "9 Cl (5 at 3.46 to 3.58 and 4 at 4.03 to 4.34 Å) [3 more Cl at 4.94 to 4.96 Å]", "Rb": "6 Cl (4 at 3.16 and 2 at 3.17 Å) [RbCl₆ octahedron, angles 78 to 102°]", "La": "6 Cl (4 at 2.78 and 2 at 2.79 Å) [LaCl₆ octahedron]", "Cl1": "1 La at 2.79 Å, 1 Rb at 3.17 Å and 3 Cs (1 at 3.46 and 2 at 4.03 Å)", "Cl2": "1 La at 2.78 Å, 1 Rb at 3.16 Å and 3 Cs (1 at 3.49, 1 at 3.58 and 1 at 4.34 Å)"}, "lowest_mixture_of_other_formulas": [{"formula": "Cs2LaCl5", "space_group": "Pnma", "share_of_atoms": 0.4, "formation_energy_eV_per_atom": -2.646, "structure_is_from": "the Materials Project"}, {"formula": "Rb2LaCl5", "space_group": "Pnma", "share_of_atoms": 0.4, "formation_energy_eV_per_atom": -2.628, "structure_is_from": "the Materials Project"}, {"formula": "CsCl", "space_group": "Pm-3m", "share_of_atoms": 0.2, "formation_energy_eV_per_atom": -2.341, "structure_is_from": "the Materials Project"}], "energy_above_that_mixture_meV_per_atom": 45}, "structure": {"cell": {"a": 13.578, "b": 7.851, "c": 8.383, "beta": 122.95}, "sites": [["Cs", "4i", 0.2411, 0, 0.7345], ["Rb", "2a", 0, 0, 0], ["La", "2d", 0, 0.5, 0.5], ["Cl", "4i", 0.274, 0, 0.1739], ["Cl", "8j", 0.0643, 0.2533, 0.3362]], "relaxed_in": "r²SCAN+rVV10", "before_relaxation": {"source": "a calculated one from the Alexandria database", "space_group": "C2/m", "cell": {"a": 14.124, "b": 8.249, "c": 8.374, "beta": 123.96}, "sites": [["Cs", "4i", 0.2451, 0, 0.7253], ["Rb", "2a", 0, 0, 0], ["La", "2d", 0, 0.5, 0.5], ["Cl", "4i", 0.2759, 0, 0.1724], ["Cl", "8j", 0.0612, 0.2629, 0.3348]]}}, "notes_on_the_results": {"notes": ["Another structure of this formula, one from the Materials Project in space group Fm-3m, lies 38 meV per atom above the crystal.", "No moments survive from a start with parallel spins.", "The band gap is direct, at the zone-boundary point k = (0, 0, 0.5). The conduction bands are as low at the zone-boundary point k = (1, 0, −0.5), to within 0.01 eV. Here k is in the reciprocal axes of the conventional cell."], "on_the_method": {"known_error": "On compounds with a large volume per atom in our tests, it missed measured formation enthalpies by 0.06 eV per atom and volumes by 1.7% on average. Its competing phases and elements may have used any of our builds. Put on one zero, their energies agreed within 0.13 meV per atom in nine of ten, but about one magnetic run in fifty ended in another state."}}, "run_times": {"relaxation_and_ground_state": ["The learned potential PET-MAD, first guess at the structure, which DFT may not use (10 atoms): 20 s on 4 vCPUs (AMD EPYC).", "r²SCAN+rVV10 single point (10 atoms, 3×3×3 k-mesh, spin-polarised): 24 s on 4 vCPUs (Intel Xeon).", "r²SCAN+rVV10 relaxation, 2 runs (10 atoms): 10 s (5×5×5 k-mesh, 2 steps) and 11 s (3×3×3 k-mesh, 6 steps) on 16 vCPUs (Intel Xeon).", "r²SCAN+rVV10 single point with band energies, 2 runs (10 atoms, 3×3×3 k-mesh): 5 s (bands at 74 k-points) and 9 s (bands at 33 k-points) on 16 vCPUs.", "r²SCAN+rVV10 single point with band energies (10 atoms, 3×3×3 k-mesh, bands at 29 k-points): 21 s on 4 vCPUs (Intel Xeon).", "Together these used 14 vCPU-minutes."]}}